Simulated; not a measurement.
{"formula": "IrBi3", "space_group": "Im-3", "property": "plasma frequency and Fermi velocity", "method": {"name": "r²SCAN+rVV10", "program": "The DFT code and BoltzTraP2 26.3.1", "known_error": "In our tests on 28 metals, its plasma frequencies missed the measured ones by 13% in the median and were mostly too high, most of all in the magnets Fe and FeSn, at 1.7 and 2.6 times the measured."}, "notes": ["BoltzTraP2 interpolated the bands from 213 irreducible k-points. The sums over the Fermi surface are at 300 K, without spin–orbit coupling. The plasma frequency is Drude's, unscreened. All electrons are taken to have one mean free path λ, which isn't calculated. Correlations that make electrons heavier are left out."], "caution": "Some of these results are doubtful; see the notes after them.", "values": {"plasma_frequency_eV": 0.86, "rms_fermi_velocity_1e5_m_per_s": 4.09, "resistivity_times_mean_free_path_1e-16_ohm_m2": 309}, "structure": {"cell": {"a": 9.68}, "sites": [["Ir", "8c", 0.25, 0.25, 0.25], ["Bi", "24g", 0, 0.1564, 0.3364]], "relaxed_in": "r²SCAN+rVV10", "starting_structure": "a calculated one, made by putting other elements into a structure from the Materials Project or the Crystallography Open Database and relaxing it with the learned potential PET-OMat"}, "ground_state": {"method": "r²SCAN+rVV10", "program": "dft", "energy_above_hull_meV_per_atom": 0, "magnetic_order": "none"}, "notes_on_the_results": {"notes": ["On their own k-mesh, these sums have 0.048 states per eV and atom at the Fermi level.", "In this method it has few carriers, whose number rests on a slight overlap of the bands, so these figures are only rough.", "The remaining notes are on the crystal's structure and ground state.", "The ground state's bands, in r²SCAN+rVV10, touch or overlap only slightly, and that functional can close a real gap.", "Spin–orbit coupling takes the ground state's density of states at the Fermi level from 0.04 to 0.12 per eV per atom."]}, "run_times": {"this_property": ["r²SCAN+rVV10 single point with band energies, 7 runs (16 atoms, 5×5×5 k-mesh): from 10 s (bands at 18 k-points) to 2.3 min (bands at 320 k-points) on 16 vCPUs (Intel Xeon), summing to 6.2 min.", "BoltzTraP2, band interpolation and Boltzmann transport, 4 runs (16 atoms, 7 bands): from 3 s (18 irreducible k-points) to 3 s (213 irreducible k-points) on 4 vCPUs (Intel Xeon), summing to 12 s.", "Together these used 1.7 vCPU-hours."]}}